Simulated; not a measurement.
{"material": "amorphous Nb₆₁La₃₉ oxide", "family": "optical oxide films and glasses", "design": {"base": "La", "second": "Nb", "second_percent": 61, "third": null, "third_percent": 0, "fourth": null, "fourth_percent": 0}, "nominal_atomic_percent": {"La": 12.54, "Nb": 19.61, "O": 67.85}, "method": "One cell of this glass, which learned potentials quenched from the melt and DFT then relaxed. One cell's values scatter about the glass's. Springs kept the hot anions from pairing. So fast a quench leaves more disorder than a real glass has, and the composition may really crystallise or unmix. VASP then calculated the cells in r²SCAN+rVV10 at one k-point, without spin. A cell counts as relaxed if no force is over 0.15 eV/Å. A learned potential proposes how the ions follow a strain or a field, and directions in which it slides are pinned. That can leave one cell's modulus a fifth too high. The moduli are Voigt's averages, an upper bound. Neighbours are counted within 1.32 times the cation's usual distance to its three nearest anions, and their means are over the cations. The mean bond length averages each kind of bond's median. The formation energy is from the elements' crystals and molecules, whose runs had their own cutoff and k-meshes, with no correction. The electrons' responses are plain r²SCAN's. The spectrum is of independent electrons on a finer mesh, with the empty bands raised by HSE06's shift. Tauc's line is fitted where α is 30,000 to 200,000 per cm, and no gap is given where it ends well below the cells' lowest transitions. The index is at 633 nm, from ε∞ in a finite field, with that spectrum's dispersion.", "check_against_measurements": {"summary": "Against measurements on dense films and bulk glasses of oxides and oxynitrides, this method's mean error, and its root-mean-square error in a change, were: density 1% low and 5% (45 cases); Young's modulus 18% low and 21% (29 cases); index 1% high and 3% (34 cases); dielectric constant κ 3% low and 37% (76 cases); Tauc gap 13% low and 23% (31 cases, and 1 with no value). Over amorphous materials of all sorts, they were 1% high and 2% for 50 bond lengths, and 1% high and 13% for 53 coordination numbers. No formation energy or thermal conductivity was compared.", "properties": {"density": {"bar": "met", "least_change_taken_as_resolved": "12%"}, "Young's modulus": {"bar": "missed, with an error in a change of 21% (23% among films), against a bar of 11% and 64% for predicting no change", "least_change_taken_as_resolved": "26%"}, "refractive index": {"bar": "missed, with an error in a change of 4.1% among films, against a bar of 3.5% and 19% for predicting no change", "least_change_taken_as_resolved": "7%"}, "dielectric constant κ": {"bar": "missed, with an error in a change of 37% (45% among films), against a bar of 15% and 90% for predicting no change", "least_change_taken_as_resolved": "57%"}, "Tauc gap": {"bar": "missed, with an error in a change of 23%, against a bar of 9% and 39% for predicting no change", "least_change_taken_as_resolved": "26%"}, "mean bond length": {"bar": "missed, with an error in a change of 2.7% among films, against a bar of 2% and 22% for predicting no change", "least_change_taken_as_resolved": "4%"}, "mean coordination number": {"bar": "missed, with an error in a change of 13% (15% among films), against a bar of 10% and 69% for predicting no change", "least_change_taken_as_resolved": "17%"}}}, "known_limit": "In the comparison with measurements, five of nine films with much La or Zr had a calculated κ of 1.6 to 1.8 times the measured one, though two of LaLuO₃ had a third too little. So a rise in κ that comes from adding either may not be real.", "atoms_in_the_cell": {"La": 12, "Nb": 20, "O": 68}, "density_g_per_cm3": 5.049, "youngs_modulus_gpa": 60.933, "mean_coordination": 6.312, "mean_bond_length_angstrom": 2.222, "formation_energy_ev_per_atom": -3.21, "static_dielectric_constant": 20.443, "refractive_index": 2.068, "tauc_gap_ev": 4.545, "bulk_modulus_gpa": 53.463, "shear_modulus_gpa": 23.256, "electronic_dielectric_constant": 4.105, "hse06_gap_between_levels_at_gamma_ev": 4.439, "failures": [], "structure_from_the_learned_potential": {"cubic_cell_side_angstrom": 11.624, "positions_angstrom": {"La": [[8.728, 11.199, 5.096], [2.283, 7.001, 2.956], [8.511, 7.4, 7.528], [6.596, 9.952, 11.185], [0.423, 7.651, 8.826], [5.458, 1.645, 6.201], [1.488, 1.364, 0.104], [6.306, 0.851, 2.448], [2.672, 10.787, 8.836], [8.016, 3.642, 0.129], [8.349, 3.635, 4.592], [10.836, 2.778, 8.692]], "Nb": [[1.516, 1.48, 6.195], [0.16, 3.163, 3.398], [5.934, 6.101, 2.874], [11.39, 6.098, 5.369], [2.601, 10.702, 3.225], [10.882, 9.539, 1.783], [9.684, 1.409, 1.998], [10.512, 5.514, 1.703], [7.588, 3.775, 8.006], [9.08, 7.528, 11.286], [1.468, 5.162, 11.19], [9.93, 11.317, 10.769], [10.747, 10.886, 7.661], [9.039, 7.417, 3.537], [5.73, 9.271, 3.537], [0.817, 9.587, 5.375], [5.267, 1.593, 10.184], [5.955, 10.308, 7.794], [4.528, 3.98, 1.179], [2.71, 8.848, 11.593]], "O": [[1.681, 5.788, 9.53], [6.074, 2.278, 8.599], [0.532, 10.06, 3.169], [8.336, 11.214, 9.94], [6.944, 11.523, 6.834], [9.155, 1.378, 0.157], [3.18, 1.783, 6.804], [6.382, 10.053, 1.991], [9.778, 7.531, 9.555], [4.684, 2.591, 2.276], [6.074, 0.695, 0.015], [10.118, 2.075, 3.886], [11.261, 0.98, 10.219], [4.503, 8.972, 11.368], [10.856, 11.324, 1.049], [6.892, 9.513, 4.91], [8.726, 0.008, 2.707], [8.584, 3.164, 9.545], [10.97, 6.24, 7.196], [1.523, 5.975, 5.098], [7.093, 1.381, 4.581], [11.124, 11.075, 5.636], [9.796, 0.795, 7.62], [6.623, 3.509, 6.34], [8.779, 5.593, 2.771], [7.35, 5.542, 8.37], [5.324, 11.212, 9.357], [9.389, 9.547, 0.105], [4.738, 7.617, 3.504], [10.769, 4.406, 4.627], [9.457, 9.646, 7.083], [5.494, 3.265, 11.194], [2.351, 8.868, 4.579], [2.588, 0.462, 2.113], [11.028, 6.682, 3.336], [1.521, 2.482, 4.375], [10.971, 10.154, 9.446], [2.001, 11.42, 4.983], [6.767, 8.771, 8.365], [3.453, 1.436, 10.105], [9.83, 7.634, 1.525], [0.536, 8.792, 0.782], [0.945, 0.408, 7.725], [0.987, 9.484, 7.284], [7.167, 7.656, 2.934], [9.134, 3.71, 6.997], [7.969, 2.483, 2.207], [2.495, 6.878, 0.486], [9.125, 5.661, 0.101], [2.243, 10.727, 11.195], [0.091, 1.865, 1.983], [2.902, 9.229, 2.014], [4.544, 10.772, 3.806], [11.564, 6.123, 0.157], [6.245, 5.084, 1.276], [0.6, 3.559, 10.712], [7.324, 7.719, 11.14], [6.375, 5.083, 4.222], [11.349, 8.122, 5.307], [8.974, 6.739, 5.256], [10.104, 3.709, 1.586], [4.085, 5.382, 2.484], [0.733, 4.702, 2.34], [9.586, 9.225, 3.447], [2.849, 3.898, 0.37], [0.501, 2.877, 6.789], [4.292, 10.155, 7.087], [2.284, 8.615, 9.725]]}}, "structure_relaxed_by_dft": {"cubic_cell_side_angstrom": 11.49, "positions_angstrom": {"La": [[8.304, 10.957, 4.914], [2.255, 6.816, 3.074], [8.526, 7.381, 7.713], [6.533, 9.602, 10.857], [0.998, 7.4, 7.868], [5.232, 1.551, 6.023], [1.952, 1.295, 0.537], [5.992, 0.747, 2.255], [2.11, 10.874, 8.962], [8.04, 3.703, 0.022], [8.125, 3.438, 4.384], [10.834, 2.801, 8.831]], "Nb": [[1.542, 1.984, 6.3], [0.053, 3.183, 3.279], [5.843, 5.802, 2.645], [10.913, 5.966, 5.355], [2.756, 10.593, 3.742], [10.948, 9.449, 1.965], [9.476, 1.304, 1.902], [10.192, 5.637, 1.866], [7.546, 3.554, 7.744], [9.75, 7.546, 10.965], [1.231, 5.273, 11.054], [10.283, 11.239, 10.68], [10.472, 10.897, 7.602], [8.541, 7.673, 3.521], [5.328, 8.885, 3.067], [0.219, 9.581, 5.129], [5.295, 1.456, 9.908], [5.371, 9.851, 7.615], [4.388, 3.985, 0.657], [2.663, 8.611, 11.485]], "O": [[1.579, 5.684, 9.345], [6.172, 1.982, 8.289], [0.631, 10.49, 3.328], [8.568, 10.7, 10.53], [6.29, 10.954, 6.425], [9.507, 1.567, 11.488], [3.194, 2.09, 7.028], [5.985, 9.94, 1.677], [10.51, 7.331, 9.296], [4.389, 2.452, 1.571], [6.165, 0.657, 11.33], [9.948, 1.899, 3.723], [0.422, 0.955, 10.31], [4.439, 8.568, 11.172], [10.774, 11.234, 1.184], [7.231, 8.978, 4.218], [8.479, 11.325, 2.461], [8.519, 3.216, 9.39], [10.536, 5.848, 7.147], [1.249, 6.032, 5.273], [6.874, 1.288, 4.379], [10.627, 11.202, 5.617], [9.696, 0.694, 8.697], [6.457, 3.406, 6.146], [8.359, 5.782, 2.843], [7.446, 5.371, 7.957], [5.283, 10.943, 9.152], [10.628, 9.245, 11.422], [4.72, 7.098, 3.706], [10.427, 4.305, 4.512], [9.04, 9.782, 7.176], [5.47, 3.267, 10.633], [1.948, 8.845, 4.637], [3.088, 0.287, 2.409], [10.691, 6.757, 3.397], [1.415, 2.628, 4.4], [11.193, 10.168, 9.223], [2.344, 0.161, 5.189], [6.347, 8.418, 8.171], [3.465, 1.282, 10.022], [9.441, 8.038, 1.667], [0.986, 8.521, 1.677], [0.619, 0.862, 7.54], [0.733, 9.786, 7.015], [6.761, 7.543, 2.34], [9.026, 3.118, 6.748], [7.768, 2.304, 1.948], [2.413, 6.695, 0.513], [9.014, 5.832, 0.236], [2.266, 10.488, 11.41], [0.141, 1.992, 1.857], [3.5, 8.94, 2.367], [4.739, 10.373, 4.16], [11.333, 6.45, 0.427], [6.117, 5.009, 0.897], [11.419, 3.993, 10.799], [8.104, 7.913, 10.255], [6.122, 4.495, 3.803], [11.05, 7.972, 5.801], [8.772, 6.862, 5.201], [9.816, 3.818, 1.875], [3.993, 5.216, 2.132], [0.645, 4.797, 2.369], [9.978, 9.245, 3.794], [2.622, 3.898, 11.467], [0.716, 3.44, 6.971], [3.582, 9.616, 7.357], [2.042, 8.498, 9.714]]}}, "run_times": ["melt and quench on the learned potential PET-MAD-S 1.6 (with VASP's single points, to correct its pressure), 6 runs (99 to 100 atoms): 5,587 to 9,796 s each on 4 vCPUs (AMD EPYC, Intel Xeon).", "r²SCAN+rVV10 relaxation in VASP, 6 runs (99 to 100 atoms): 637 to 4,315 s each on 16 vCPUs (AMD EPYC, Intel Xeon).", "r²SCAN response to a field in VASP, 4 runs (99 to 100 atoms): 3,498 to 4,949 s each on 16 vCPUs (AMD EPYC, Intel Xeon).", "r²SCAN+rVV10 force constants in VASP, 4 runs (99 to 100 atoms): 745 to 1,471 s each on 16 vCPUs (AMD EPYC, Intel Xeon).", "r²SCAN+rVV10 elastic constants in VASP, 5 runs (99 to 100 atoms): 1,238 to 2,476 s each on 16 vCPUs (AMD EPYC, Intel Xeon).", "HSE06 levels in VASP, 4 runs (99 to 100 atoms): 353 to 818 s each on 16 vCPUs (AMD EPYC, Intel Xeon).", "r²SCAN optical spectrum in VASP, 4 runs (99 to 100 atoms): 735 to 1,307 s each on 16 vCPUs (AMD EPYC, Intel Xeon).", "r²SCAN response to a field in VASP (again, by damped steps, as the Born charges had missed their sum rule), 2 runs (99 to 100 atoms): 4,819 to 6,274 s each on 16 vCPUs (AMD EPYC).", "r²SCAN+rVV10 elastic constants in VASP, with no result: 1,721 s on 16 vCPUs (AMD EPYC)."]}